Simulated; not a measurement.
{"material": "amorphous SiO₂/largely crystalline HfO₂ with an oxide layer of 75% Pm and 25% Ce", "family": "dipole layers between amorphous silica and largely crystalline hafnia", "design": {"dopant": "Ce", "codopant": "Pm", "share": 75}, "added_cations_1e14_per_cm2": {"Ce": 1.81, "Pm": 5.44}, "method": "Learned potentials made this structure. NEP89 quenched the two films, and PET-MAD relaxed them, and then, with every mass set to 25 u, melted the middle of the stack at 5000 K, held it at 3200 K for 4.5 ps, cooled it to 1400 K in 9 ps and then to 100 K, and relaxed it. r²SCAN in our DFT code at 500 eV (PAW, Γ point, dipole correction) then relaxed it for up to 12 steps, towards 0.12 eV/Å. Atoms tagged 0 stayed where the potentials put them, and those tagged 2 moved as one body. The undoped stacks' and crystalline oxides' values were calculated beforehand in our DFT code, with the same PAW files. A threshold shift is the vacuum step of a blank, which is the same stack with a layer of HfO₂, less this stack's. The learned potential is poor for open 4f shells, so it melted La in place of Pm, and only the DFT relaxation tells the two apart. There Pm is trivalent, with its 4f electrons held in the core, so their levels are left out of the gap.", "check_against_measurements": "This method missed its check: for six elements, differences between mean shifts were 0.32 V off, where 0.25 was allowed and predicting no change gives 0.44. That supports a large change's direction, and not its size. The other quantities are unchecked. No measured shift was compared for Ce. No measured shift was compared for Pm.", "limits": "There is no silicon channel, gate metal or fixed charge, and the layer was put at the interface by hand. The potentials have no explicit long-range electrostatics. PET-MAD's energies favour large dipoles more than r²SCAN's do, so it probably exaggerates differences between layers. The slab's free faces can set its gap. The melt's height is fixed by an assumed volume for each oxide, which the added thickness mostly repeats.", "note": "This is one small glass. Its step scatters from glass to glass by 0.6 to 1.2 V, depending on the layer, so only the mean of many is a prediction. A state's shares are as our DFT code divides it among the atoms, and another division would give other shares.", "caution": "Some of these results are doubtful; see the notes after them.", "zero_of_the_shifts": "The blank only adds HfO₂ to HfO₂, which should shift nothing, yet its vacuum step lies 0.26 ± 0.05 V from that of the stack with no layer, for an unknown cause. So the zero of these shifts is unsure by about that much, and those from the blank were mostly more negative than the measured ones.", "threshold_shift_of_all_cells_V": {"mean": -0.546, "standard_error": 0.064, "cells": 127, "mean_from_the_stack_with_no_layer": -0.279}, "r2SCAN": {"vacuum_step_hafnia_less_silica_eV": -1.357, "slab_gap_eV": 1.51, "highest_filled_state_shares": {"O": 0.94, "Si": 0.0, "Hf": 0.03, "Ce": 0.01, "Pm": 0.01}, "lowest_empty_state_shares": {"O": 0.04, "Si": 0.0, "Hf": 0.0, "Ce": 0.96, "Pm": 0.0}, "threshold_shift_V": 0.186, "largest_force_left_eV_per_angstrom": 0.158, "dopants": {"Ce": {"effective_coordination_number": 4.3, "oxygen_bond_angstrom": 2.17, "share_of_its_oxygens_on_Si": 0.56, "share_of_its_oxygens_on_Hf": 0.78}, "Pm": {"effective_coordination_number": 5.18, "oxygen_bond_angstrom": 2.361, "share_of_its_oxygens_on_Si": 0.5, "share_of_its_oxygens_on_Hf": 0.5}}, "Si_O_Si_bridges": 40, "oxygens_on_one_Si": 16, "O_O_bonds": 0}, "structure_from_the_learned_potentials": {"cell_angstrom": [10.5, 10.5, 29.0], "elements": "O O O O O Si Si O O O O O O O Si O O Si O O O Si Si Si Si O O Si O O O Si O Si O O O O O O O Si O O O Si O Si O O Si Si O O Si O Si O O Si Si O O O Si O Si O O Si O Si Hf Hf Hf Hf Hf O O O O Hf O O Hf O Hf Hf Hf O O O O Hf O Hf O O O O O O O O O O O O O O O Hf Hf O Hf O Hf O O O Hf O Hf O O O O Hf O Hf O Hf Hf Hf O O O O O O O O O Hf O O O O Ce O O O Pm O O O O Pm O Pm Pm Pm Pm Ce O", "tags": "111011110011111000011110100010110000011011011000010000010010110001100001212121212122212122111222111222212211211212212212111122111111212212212211111111111111111111111", "positions_angstrom": [[2.367, 6.403, 15.436], [2.766, 8.811, 10.521], [2.359, 4.902, 9.763], [6.349, 4.383, 5.524], [7.059, 8.879, 9.161], [4.028, 8.488, 11.56], [2.237, 3.994, 11.111], [4.712, 7.068, 11.067], [3.03, 7.819, 5.876], [0.044, 4.913, 8.254], [10.181, 0.168, 9.88], [1.46, 2.548, 14.146], [8.52, 9.452, 11.59], [6.223, 4.978, 11.386], [0.835, 6.815, 15.416], [4.617, 9.996, 6.044], [5.6, 1.878, 5.53], [1.66, 4.864, 8.31], [2.139, 3.711, 7.278], [3.206, 8.142, 12.913], [7.398, 7.269, 11.173], [7.99, 2.872, 10.634], [2.516, 9.368, 9.033], [7.954, 4.515, 5.788], [6.115, 6.352, 10.617], [3.749, 8.804, 8.225], [10.024, 2.492, 7.21], [2.183, 3.877, 5.657], [6.61, 2.893, 9.746], [4.959, 3.397, 7.603], [10.32, 0.765, 12.51], [0.882, 1.946, 15.573], [3.728, 3.622, 5.227], [8.817, 10.15, 5.924], [9.662, 0.844, 5.192], [1.021, 2.878, 5.062], [1.15, 9.013, 8.223], [8.398, 3.729, 11.964], [6.315, 6.406, 9.0], [2.187, 6.271, 7.715], [1.144, 4.7, 12.1], [2.729, 1.457, 10.235], [5.723, 0.973, 8.003], [9.512, 8.26, 9.521], [2.446, 0.481, 9.003], [6.803, 7.678, 8.075], [1.872, 5.429, 5.249], [10.202, 9.527, 8.706], [5.679, 7.827, 6.906], [5.211, 9.539, 11.861], [5.149, 3.364, 5.976], [10.038, 2.383, 5.582], [9.385, 9.998, 7.425], [8.171, 4.303, 7.403], [5.798, 0.552, 6.42], [4.226, 2.083, 9.886], [9.48, 3.697, 8.152], [8.848, 3.365, 5.042], [1.639, 2.626, 10.416], [4.233, 8.568, 6.711], [8.127, 8.467, 10.358], [9.189, 3.175, 9.61], [7.244, 10.468, 6.041], [8.555, 5.945, 5.271], [9.135, 7.288, 5.991], [3.545, 3.799, 12.013], [5.403, 2.367, 8.794], [8.223, 7.359, 7.35], [0.26, 7.228, 6.168], [1.817, 6.752, 6.204], [8.934, 8.699, 5.189], [9.37, 0.354, 11.317], [0.944, 1.335, 23.522], [4.962, 4.99, 19.778], [3.538, 3.085, 22.437], [9.348, 8.37, 19.662], [8.787, 6.585, 22.414], [8.93, 10.202, 20.35], [2.422, 4.834, 22.142], [5.951, 6.804, 19.302], [7.667, 4.836, 22.129], [2.447, 3.442, 18.365], [4.909, 3.089, 23.91], [7.351, 10.079, 23.947], [6.203, 1.333, 23.533], [10.35, 6.992, 16.725], [3.539, 6.587, 22.434], [6.659, 3.873, 17.334], [8.785, 10.085, 22.413], [2.096, 3.082, 23.958], [8.156, 6.116, 13.796], [6.306, 3.534, 19.279], [6.62, 2.559, 13.615], [6.204, 4.835, 23.53], [10.154, 3.084, 23.889], [0.948, 4.832, 23.524], [1.265, 2.32, 19.641], [5.496, 5.917, 13.891], [1.175, 0.355, 15.713], [4.949, 1.341, 21.952], [4.949, 8.335, 21.95], [7.352, 6.585, 23.945], [2.094, 6.585, 23.951], [3.714, 10.133, 20.314], [7.668, 8.334, 22.126], [10.196, 1.338, 21.932], [4.166, 4.543, 18.037], [8.93, 3.022, 20.212], [10.196, 8.339, 21.934], [3.779, 3.215, 20.3], [8.699, 4.848, 17.812], [6.205, 8.332, 23.529], [6.426, 7.752, 17.241], [7.352, 3.086, 23.947], [0.948, 8.336, 23.522], [3.572, 6.575, 20.301], [3.537, 10.088, 22.433], [4.908, 10.088, 23.905], [0.572, 8.241, 14.636], [2.093, 10.085, 23.954], [8.7, 5.873, 15.898], [9.057, 6.48, 20.259], [4.73, 1.4, 19.791], [5.535, 8.594, 15.633], [10.155, 6.586, 23.888], [4.908, 6.586, 23.91], [8.004, 7.771, 15.786], [4.58, 8.203, 19.858], [0.575, 8.885, 18.962], [7.655, 1.928, 15.3], [1.103, 4.826, 18.888], [9.776, 4.738, 19.489], [8.785, 3.086, 22.414], [8.285, 1.418, 19.143], [2.42, 1.337, 22.139], [10.196, 4.833, 21.936], [4.852, 8.878, 18.056], [2.423, 8.338, 22.141], [4.946, 4.84, 21.951], [3.534, 1.482, 18.223], [10.152, 10.091, 23.887], [7.667, 1.334, 22.136], [8.07, 8.591, 18.19], [6.911, 4.652, 13.313], [8.078, 1.322, 11.088], [6.581, 5.822, 16.744], [9.91, 0.676, 18.2], [8.002, 2.278, 17.378], [1.028, 0.413, 19.67], [7.867, 4.067, 15.262], [2.865, 0.741, 11.651], [3.89, 0.479, 14.26], [1.783, 10.1, 13.491], [7.685, 10.475, 15.162], [6.414, 0.672, 19.176], [5.816, 2.381, 16.241], [9.765, 2.145, 15.226], [4.941, 1.406, 12.486], [0.013, 5.453, 14.802], [3.325, 5.85, 13.469], [4.636, 0.232, 16.336], [6.793, 8.173, 13.811], [9.683, 9.452, 16.352], [10.277, 3.676, 13.409], [1.503, 2.839, 16.749]]}, "structure_after_r2SCAN": {"cell_angstrom": [10.5, 10.5, 29.0], "elements": "O O O O O Si Si O O O O O O O Si O O Si O O O Si Si Si Si O O Si O O O Si O Si O O O O O O O Si O O O Si O Si O O Si Si O O Si O Si O O Si Si O O O Si O Si O O Si O Si Hf Hf Hf Hf Hf O O O O Hf O O Hf O Hf Hf Hf O O O O Hf O Hf O O O O O O O O O O O O O O O Hf Hf O Hf O Hf O O O Hf O Hf O O O O Hf O Hf O Hf Hf Hf O O O O O O O O O Hf O O O O Ce O O O Pm O O O O Pm O Pm Pm Pm Pm Ce O", "tags": "111011110011111000011110100010110000011011011000010000010010110001100001212121212122212122111222111222212211211212212212111122111111212212212211111111111111111111111", "positions_angstrom": [[2.231, 6.597, 15.577], [2.713, 8.922, 10.51], [2.476, 4.891, 9.712], [6.349, 4.383, 5.524], [7.034, 8.878, 9.156], [3.91, 8.556, 11.576], [2.296, 4.146, 11.154], [4.685, 7.276, 10.924], [3.03, 7.819, 5.876], [0.044, 4.913, 8.254], [10.12, 0.168, 9.869], [1.116, 2.985, 13.801], [8.362, 9.452, 11.555], [5.938, 5.01, 11.239], [0.683, 7.016, 15.581], [4.617, 9.996, 6.044], [5.6, 1.878, 5.53], [1.66, 4.864, 8.31], [2.139, 3.711, 7.278], [3.036, 8.079, 12.866], [7.336, 7.234, 11.148], [7.959, 2.854, 10.595], [2.512, 9.434, 9.003], [7.954, 4.515, 5.788], [5.997, 6.414, 10.538], [3.749, 8.804, 8.225], [10.024, 2.492, 7.21], [2.183, 3.877, 5.657], [6.589, 2.823, 9.733], [4.959, 3.397, 7.603], [10.328, 0.425, 12.523], [0.478, 2.289, 15.152], [3.728, 3.622, 5.227], [8.817, 10.15, 5.924], [9.662, 0.844, 5.192], [1.021, 2.878, 5.062], [1.15, 9.013, 8.223], [8.24, 3.906, 11.798], [6.294, 6.399, 8.947], [2.187, 6.271, 7.715], [1.308, 5.143, 12.023], [2.622, 1.529, 10.236], [5.723, 0.973, 8.003], [9.502, 8.253, 9.536], [2.378, 0.558, 8.974], [6.803, 7.678, 8.075], [1.872, 5.429, 5.249], [10.202, 9.527, 8.706], [5.679, 7.827, 6.906], [5.026, 9.638, 12.071], [5.149, 3.364, 5.976], [10.038, 2.383, 5.582], [9.385, 9.998, 7.425], [8.171, 4.303, 7.403], [5.798, 0.552, 6.42], [4.158, 2.119, 9.908], [9.48, 3.697, 8.152], [8.848, 3.365, 5.042], [1.61, 2.768, 10.521], [4.233, 8.568, 6.711], [8.096, 8.43, 10.334], [9.186, 3.136, 9.596], [7.244, 10.468, 6.041], [8.555, 5.945, 5.271], [9.135, 7.288, 5.991], [3.515, 3.862, 12.176], [5.351, 2.353, 8.802], [8.223, 7.359, 7.35], [0.26, 7.228, 6.168], [1.817, 6.752, 6.204], [8.934, 8.699, 5.189], [9.341, 0.286, 11.324], [0.568, 1.44, 23.222], [4.7, 5.114, 19.512], [3.162, 3.19, 22.137], [9.075, 8.476, 19.34], [8.41, 6.69, 22.114], [8.55, 10.299, 20.043], [2.046, 4.938, 21.841], [5.61, 6.998, 19.129], [7.291, 4.941, 21.829], [2.128, 3.602, 18.01], [4.533, 3.194, 23.61], [6.975, 10.184, 23.647], [5.827, 1.438, 23.233], [10.068, 7.234, 16.782], [3.163, 6.692, 22.134], [6.105, 3.999, 17.0], [8.408, 10.19, 22.113], [1.719, 3.187, 23.658], [8.319, 5.832, 13.557], [6.119, 3.807, 19.038], [6.428, 2.693, 13.331], [5.827, 4.94, 23.23], [9.777, 3.189, 23.589], [0.572, 4.937, 23.224], [0.926, 2.561, 19.321], [5.471, 6.26, 13.676], [0.583, 0.685, 15.304], [4.572, 1.446, 21.652], [4.573, 8.44, 21.65], [6.976, 6.69, 23.645], [1.718, 6.69, 23.651], [3.295, 10.236, 20.03], [7.292, 8.439, 21.826], [9.819, 1.443, 21.632], [4.013, 4.551, 17.674], [8.631, 3.099, 19.921], [9.82, 8.444, 21.634], [3.459, 3.345, 19.982], [8.538, 4.935, 17.571], [5.829, 8.437, 23.229], [6.156, 7.965, 17.0], [6.975, 3.191, 23.647], [0.571, 8.441, 23.221], [3.197, 6.638, 19.995], [3.16, 10.193, 22.133], [4.531, 10.193, 23.605], [0.481, 8.411, 14.732], [1.717, 10.19, 23.654], [8.454, 5.945, 15.8], [8.76, 6.596, 19.954], [4.269, 1.481, 19.522], [5.41, 8.925, 15.397], [9.778, 6.691, 23.588], [4.532, 6.691, 23.61], [7.797, 7.819, 15.479], [4.149, 8.294, 19.56], [0.309, 9.135, 18.773], [7.435, 2.099, 15.041], [0.874, 5.021, 18.609], [9.547, 4.839, 19.249], [8.409, 3.19, 22.114], [7.854, 1.584, 18.827], [2.044, 1.442, 21.839], [9.82, 4.938, 21.636], [4.49, 8.991, 17.77], [2.047, 8.443, 21.84], [4.57, 4.944, 21.651], [3.136, 1.595, 17.917], [9.776, 10.196, 23.587], [7.291, 1.439, 21.836], [7.788, 8.804, 17.879], [6.694, 4.735, 13.107], [8.166, 1.39, 11.211], [6.3, 6.039, 16.683], [9.487, 0.847, 17.906], [7.566, 2.436, 17.091], [0.518, 0.667, 19.478], [7.24, 4.283, 15.206], [2.689, 0.761, 11.627], [3.483, 0.632, 14.302], [1.639, 10.064, 13.484], [7.673, 10.658, 14.878], [5.949, 0.863, 18.8], [5.429, 2.415, 15.871], [9.4, 2.729, 14.833], [4.558, 1.549, 12.625], [-0.081, 5.678, 14.91], [3.22, 5.973, 13.65], [4.392, 0.405, 16.269], [6.606, 8.416, 13.608], [9.417, 9.614, 16.105], [10.086, 4.369, 13.138], [1.155, 3.057, 16.406]]}, "notes_on_the_results": {"known_limit": "Where our DFT code holds a lanthanide's 4f shell in the core, it uses pslibrary's PAW files with an added f projector. That projector was set by agreement with VASP, so a repeat in VASP isn't wholly independent. "}, "run_times": ["melt and quench of 2 cells with the learned potential PET-MAD, 64 runs (165 atoms): 2,588 to 6,067 s each on 4 vCPUs (AMD EPYC, Intel Xeon).", "r²SCAN relaxation in our DFT code, 128 runs (165 atoms): 529 to 2,604 s each on 16 vCPUs (AMD EPYC, Intel Xeon).", "HSE06 single point in our DFT code, 4 runs (165 atoms): 817 to 1,322 s each on 16 vCPUs (AMD EPYC, Intel Xeon)."]}